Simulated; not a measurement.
{"formula": "V11Al", "space_group": "Immm", "property": "relaxed structure and formation energy", "method": {"name": "r²SCAN", "program": "dft", "known_error": "On magnetic metals in our tests, it missed measured formation enthalpies by 0.08 eV per atom and volumes by 2% on average. Its competing phases and elements may have used one too. Put on one zero, their energies agreed within 0.13 meV per atom in nine of ten, but about one magnetic run in fifty ended in another state."}, "notes": ["A learned potential took the relaxation's first steps, and DFT finished it. No distortion of lower symmetry was looked for, except any that an order of spins or orbitals brings, so the crystal may be unstable against one.", "The hull is built from a list of measured and predicted phases of these elements, in the same method. Most of those were relaxed by a learned potential and then loosely by DFT, which in a few left the potential's cell as it was.", "In our tests the cohesive energies of 22 transition metals missed by 0.4 eV per atom on average, and a compound carries its elements' errors in proportion.", "The states at the Fermi level are averaged over about 0.1 eV.", "A label such as V1 counts that element's sites, in the structure's order.", "The formation energy is relative to bcc V and fcc Al.", "Our list of phases has no other structure of this formula, so none was compared.", "r²SCAN can give a metal moments that are too large, or that the real one lacks, and can choose the wrong order."], "values": {"formation_energy_eV_per_atom": -0.077, "energy_above_hull_meV_per_atom": 16, "cohesive_energy_eV_per_atom": 4.66, "band_gap_eV": 0.0, "states_at_fermi_level_per_eV_per_atom": 1.25, "unenhanced_sommerfeld_coefficient_mJ_per_K2_per_mol_of_atoms": 2.94, "density_g_per_cm3": 5.94, "volume_Å3_per_atom": 13.68, "magnetic_order": "antiferromagnetic", "kind_of_order_is_decided_in_this_method": true, "net_moment_μB_per_formula_unit": 0.0, "dimensions_of_bonding": 3, "is_polar": false, "nearest_neighbours_Å": {"V–V": 2.55, "V–Al": 2.67}, "neighbours": {"V1": "12 V (4 at 2.55, 4 at 2.65 and 4 at 3.03 Å) and 2 Al at 3.01 Å", "V2": "12 V at 2.55 to 3.23 Å and 2 Al at 2.67 Å", "V3": "12 V (8 at 2.57 to 2.64 and 4 at 3.02 to 3.04 Å) and 2 Al at 2.98 Å", "V4": "14 V (8 at 2.56 to 2.59 and 6 at 3.02 to 3.04 Å)", "V5": "13 V at 2.56 to 3.10 Å and 1 Al at 2.69 Å", "Al": "14 V at 2.67 to 3.01 Å"}, "lowest_mixture_of_other_formulas": [{"formula": "V", "share_of_atoms": 0.667}, {"formula": "V3Al", "space_group": "Fm-3m", "share_of_atoms": 0.333, "formation_energy_eV_per_atom": -0.278, "structure_is_from": "our own calculations"}], "energy_above_that_mixture_meV_per_atom": 16}, "structure": {"cell": {"a": 4.263, "b": 6.03, "c": 12.776}, "sites": [["V", "2a", 0, 0, 0], ["V", "4h", 0, 0.268, 0.5], ["V", "4i", 0, 0, 0.3375], ["V", "4j", 0.5, 0, 0.1683], ["V", "8l", 0, 0.2431, 0.1725], ["Al", "2d", 0.5, 0, 0.5]], "relaxed_in": "r²SCAN", "before_relaxation": {"source": "a guess, made by putting other elements into another crystal's structure, and relaxing or resizing it with learned potentials", "space_group": "Immm", "cell": {"a": 4.235, "b": 6.007, "c": 12.701}, "sites": [["V", "2a", 0, 0, 0], ["V", "4h", 0, 0.2725, 0.5], ["V", "4i", 0, 0, 0.3402], ["V", "4j", 0.5, 0, 0.1698], ["V", "8l", 0, 0.2415, 0.1722], ["Al", "2d", 0.5, 0, 0.5]]}}, "notes_on_the_results": {"notes": ["The relaxed crystal is itself among the listed phases, one built by analogy with a form of V₅Mn₆Al."]}, "run_times": {"relaxation_and_ground_state": ["The learned potential PET-OMat, first guess at the structure, which DFT may not use (12 atoms): 16 s on 4 vCPUs (Intel Xeon).", "r²SCAN single point, 4 runs (12 atoms): from 12 s (320 k-points, light settings) to 24 s (72 k-points, spin-polarised) on 4 vCPUs (AMD EPYC), summing to 70 s.", "r²SCAN single point, 11 runs (spin-polarised): from 9 s (12 atoms, 320 k-points, light settings) to 38 s (24 atoms, 160 k-points, light settings) on 16 vCPUs (AMD EPYC), summing to 3.0 min.", "r²SCAN relaxation, 5 runs (12 atoms, spin-polarised): from 27 s (240 k-points, 7 steps) to 36 s (243 k-points, 6 steps) on 16 vCPUs (AMD EPYC), summing to 2.6 min.", "r²SCAN single point, 2 runs (12 atoms, 320 k-points, spin-polarised, light settings): 73 s to 2.1 min each on 16 vCPUs (AMD EPYC).", "r²SCAN single point with band energies (12 atoms, 540 k-points, bands at 210 k-points, spin-polarised): 34 s on 16 vCPUs (AMD EPYC).", "Together these used 2.6 vCPU-hours."]}}